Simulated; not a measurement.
{"step": "O2* → 2 O*", "covered_by": "Me-amd*, 4 in the cell, or 2.5 a nm²", "abbreviations": {"Me-amd": "N,N'-dimethylacetamidinate, C4H9N2"}, "face": "Ir(111)", "about": "Part of a network of reactions for the thermal atomic layer deposition of Ir on itself. The slab was cut from the crystal at rev-vdW-DF2's lattice (a = 3.859 Å), and is 11.1 Å thick, with its lowest 67% of atoms held. In rev-vdW-DF2's tests of this slab with Cl, CO and an adatom, a finer k-mesh than the energies' moved an energy of adsorption by up to 0.02 eV (1.0%), a wider cell (where the site was the same) by 0.05 eV (2.3%), and more held layers by 0.06 eV (2.9%), where the percentages are of those energies' mean size.", "method": "Plane-wave PAW DFT in our DFT code. rev-vdW-DF2 made the structures and vibrations, from starts that learned potentials proposed, and r²SCAN+rVV10, optB88-vdW and RPBE are single points on those structures. optB88-vdW is close kin to rev-vdW-DF2, so their agreement shows little. RPBE has no dispersion, so it binds large fragments too weakly, to the slab and to each other. A star marks what is adsorbed. Energies are electronic, with no zero-point energy unless they say so. PET-MAD ran with D3 dispersion. The slab is Ir150, with its lowest 100 atoms held, in a cell of 1.61 nm² by 30 Å, with a dipole correction. Its k-mesh is 2×2 shifted for structures and 3×3 shifted for energies, which are extrapolated from a Gaussian smearing of 0.2 eV. Each energy had a search for lower electronic states. rev-vdW-DF2's also tested for a magnet, and the other methods have spin only where it found one. In a bond or a structure the slab's atoms are marked (s) and the layer's (l), and z is from the slab's highest atom under the layer alone. Atoms count as bonded within 1.22 times the sum of their covalent radii plus 0.1 Å, and hollows of different stacking aren't told apart. Wavenumbers are with the slab held still, so by the reduced mass the stretch of a bond to one of its atoms is too low, by up to about half where that atom is much the lighter. The layer is held still too, so the stretch of a heavy atom's bond to one of its light atoms can be several times too low. The layer's copies are spectators, and whatever the equation names is added to them. Every structure has that same count, which stay whole on the slab but are arranged anew, and its energy is taken against the layer alone, as its own search arranged it, which needn't be the lowest way. What is added can squeeze the spectators into the rest of a small cell, which can cost more than on a wide face at this coverage. Only a metal atom that is added, bare or in a complex, may bond to spectators, and not if one of its ligands is their like. Any other bond to one counts as another species, and so as another step. Whether such a layer would form, or last at a process's temperature, isn't tested here. Each reactant and product is at its lowest found, in a cell of its own with the whole layer. But O2* was sought by landing the free molecule, so a lower form may lie behind a barrier. A path may pass through such a form, and the values still count from the given one.", "the_layer_alone_in_rev-vdW-DF2": {"copies_by_their_bonds": {"N to 1 Ir (×2)": 4}}, "search": "The learned potential PET-MAD began 18 scans and 40 guesses with the bonds half made, tried tops in 64 further arrangements of the spectators, and refined the lowest. DFT tried 3 of its lowest paths, and a lower one may exist. Moves between sites, of the spectators too, are taken to be faster than the step.", "known_errors": ["Against 15 barriers of small molecules on Ru, Rh, Ir and NiAl, derived from measurements (three are those of functionals that match molecular beams, one of them RPBE), the mean absolute error was 0.41 eV (46% of the mean size) in rev-vdW-DF2, 0.50 (55%) in r²SCAN+rVV10, 0.35 (39%) in optB88-vdW and 0.16 (18%) in RPBE. On average rev-vdW-DF2 put the 7 from the gas 0.56 eV (77%) too low, the 5 splittings on the surface 0.29 eV (31%) too low and the 3 recombinations 0.28 eV (22%) too high. In rev-vdW-DF2, 29 differences between them of over 0.2 eV (0.87 on average) were 58% off, and 86% had the right sign. So rev-vdW-DF2 missed our pass mark (0.2 eV and 25%, with differences under 50% off and 85% right in sign). RPBE met it. Trends between faces are barely tested. No measured case had a halogen, a precursor or a large ligand, or was on Mo or a silicide.", "That check is of clean faces. Among spectators only two values were checked, water's binding among O on Ru and CO's barrier to burning among O on Rh (with 0.44 of a layer, against the measured 0.5), and the mean absolute error was 0.18 eV (20% of the mean size) in rev-vdW-DF2, 0.33 (37%) in r²SCAN+rVV10, 0.18 (21%) in optB88-vdW and 0.27 (30%) in RPBE. These are too few for a pass.", "A lower arrangement may exist. A fragment that is no step's reactant has seldom had such a start.", "Of 161 random states and tops on covered faces, a search twice as long from another seed found one lower by over 0.1 eV for 29 (18%), by 1.12 eV at most, and only a higher one for 25. It found one for 1 of the 2 that had none.", "In 14 random cases with no spin in the narrower cells, VASP's r²SCAN+rVV10 gave the saddles' heights over their two ends within 0.008 eV of this program's on average (1.0% of their mean size), and 0.04 eV at worst."], "outcome": "The top is a saddle that was converged on DFT's forces, with a negative curvature along its mode. DFT relaxations from its two sides gave the structures before and after it. Those could stop at 0.05 eV/Å, so either may be a shelf and no true minimum.", "top_above_the_reactants_eV": {"covered": {"rev-vdW-DF2": 0.05, "r²SCAN+rVV10": 0.12, "optB88-vdW": 0.03, "RPBE": 0.07, "range": "0.09 eV, of values near zero (0.09 eV without RPBE)"}, "clean": {"rev-vdW-DF2": 0.13, "r²SCAN+rVV10": 0.22, "optB88-vdW": 0.1, "RPBE": 0.13}}, "top_above_the_free_molecule_eV": {"covered": {"rev-vdW-DF2": -1.87, "r²SCAN+rVV10": -1.74, "optB88-vdW": -1.94, "RPBE": -1.11, "range": "0.83 eV, 50% of their mean size (0.20 eV without RPBE)", "signs": "agree"}, "clean": {"rev-vdW-DF2": -1.46, "r²SCAN+rVV10": -1.32, "optB88-vdW": -1.51, "RPBE": -0.73}}, "top_above_the_products_eV": {"covered": {"rev-vdW-DF2": 2.18, "r²SCAN+rVV10": 2.47, "optB88-vdW": 2.13, "RPBE": 1.81, "range": "0.66 eV, 31% of their mean size (0.34 eV without RPBE)"}, "clean": {"rev-vdW-DF2": 2.5, "r²SCAN+rVV10": 2.8, "optB88-vdW": 2.47, "RPBE": 2.3}}, "reaction_energy_eV": {"covered": {"rev-vdW-DF2": -2.14, "r²SCAN+rVV10": -2.35, "optB88-vdW": -2.1, "RPBE": -1.74, "range": "0.61 eV, 29% of their mean size (0.25 eV without RPBE)", "signs": "agree"}, "clean": {"rev-vdW-DF2": -2.37, "r²SCAN+rVV10": -2.57, "optB88-vdW": -2.37, "RPBE": -2.16}}, "rise_of_the_top_from_the_clean_face_eV": {"rev-vdW-DF2": -0.4, "r²SCAN+rVV10": -0.42, "optB88-vdW": -0.43, "RPBE": -0.38, "range": "0.05 eV, 12% of their mean size (0.03 eV without RPBE)", "signs": "agree"}, "rates": {"about": "By transition-state theory, at kT/h over the highest in free energy of the top and the two sides, with no tunnelling, diffusion or count of equivalent paths. Where two fragments meet, a constant is per site, and is to be multiplied by both coverages. The adsorbate's atoms vibrate harmonically on a rigid slab, with imaginary modes and those under 50 cm⁻¹ raised to that, which understates the entropy of what is loosely bound. They leave out the layer's own vibrations and the entropy of its arrangements.", "°C": [200, 300, 400], "forward": {"rev-vdW-DF2_zero_point_change_to_the_top_eV": -0.03, "rev-vdW-DF2_prefactor_over_the_top_at_300_°C_per_s": "7.1e+12", "log10_rate_constant_per_s": {"rev-vdW-DF2": [12.6, 12.7, 12.7], "r²SCAN+rVV10": [11.8, 12.0, 12.2], "optB88-vdW": [12.8, 12.8, 12.8], "RPBE": [12.3, 12.4, 12.5], "range": [1.0, 0.8, 0.6], "range_without_RPBE": [1.0, 0.8, 0.6]}}, "backward": {"rev-vdW-DF2_zero_point_change_to_the_top_eV": -0.03, "rev-vdW-DF2_prefactor_over_the_top_at_300_°C_per_s": "1.6e+13", "log10_rate_constant_per_s": {"rev-vdW-DF2": [-9.8, -5.7, -2.9], "r²SCAN+rVV10": [-12.8, -8.2, -5.0], "optB88-vdW": [-9.2, -5.3, -2.5], "RPBE": [-5.8, -2.5, -0.1], "range": [7.0, 5.7, 4.9], "range_without_RPBE": [3.6, 2.9, 2.5]}}, "from_the_gas": {"about": "Of an ideal gas that is trapped at every collision, and then either leaves or takes this step, on 15 sites a nm². It assumes a free way to where the path begins, which may be a ready hole in the layer, so the real chance may be orders of magnitude lower.", "collisions_per_site_and_s_at_10_Pa": [14000.0, 13000.0, 12000.0], "log10_chance_per_collision_if_the_way_in_is_free": {"rev-vdW-DF2": [0.0, 0.0, 0.0], "r²SCAN+rVV10": [0.0, 0.0, 0.0], "optB88-vdW": [0.0, 0.0, 0.0], "RPBE": [0.0, 0.0, 0.0], "range": [0.0, 0.0, 0.0], "range_without_RPBE": [0.0, 0.0, 0.0]}}}, "in_rev-vdW-DF2": {"apart": {"O2*": "O to 1 Ir (×2)", "O*": "O to 3 Ir"}, "along_the_path": {"before": {"eV_against_the_top_on_the_structures_mesh": -0.05, "parting_O1–O2_Å": 1.46, "bonded": "O to 1 Ir (×2)"}, "top": {"eV_against_the_top_on_the_structures_mesh": 0.0, "parting_O1–O2_Å": 1.66, "bonded": "O to 1 Ir (×2)"}, "after": {"eV_against_the_top_on_the_structures_mesh": -0.39, "parting_O1–O2_Å": 2.59, "bonded": "O to 1 Ir (×2)"}}, "at_the_top": {"bonds_to_the_slab_Å": {"O1–Ir(s)": [1.91], "O2–Ir(s)": [1.91]}, "bader_charge_e": -0.98, "bader_charges_e": {"O1": -0.49, "O2": -0.48}, "work_function_eV": {"the_layer_alone": 3.1, "with_it": 3.2}, "wavenumbers_cm-1": "357i 142 214 298 541 584", "to_the_nearest_spectators_Å": ["O1–C(l) 2.84", "O2–C(l) 3.03", "O1–H(l) 3.15"], "structure_Å": "O1 0.00 0.00 1.83; O2 -0.85 1.42 1.83; Ir(s) 0.28 -0.40 -0.02; Ir(s) -1.09 1.86 -0.01; C(l) 0.24 -2.70 2.67; C(l) -1.08 4.32 2.68; H(l) 3.07 0.52 2.26"}}, "notes": ["Some of the clean face's values are from a cell of another width."], "doubts": ["The barrier to getting through the layer from the gas has no estimate here, and may be what limits this step.", "Some of these results are doubtful; see the notes after them."], "notes_on_the_results": {"doubts": ["In rev-vdW-DF2 1 of 4 starts of O2* didn't stay as they were. The lowest of those became 2 O*, 1.06 eV below the given state, which may be short-lived."]}, "run_times": ["a search for a fragment's layers with the learned potential PET-MAD (270 atoms): 10,262 s on 16 vCPUs (AMD EPYC).", "anneals by molecular dynamics, and relaxations with a learned potential, and not DFT (210 atoms): 48 s on one shared H100.", "relaxations with a learned potential, and not DFT (210 atoms): 1 s on one shared H100.", "rev-vdW-DF2 relaxation of a slab in our DFT code, 4 runs (210 atoms): 426 to 557 s each on 16 vCPUs (AMD EPYC).", "rev-vdW-DF2 single point on a slab in our DFT code, with a search for lower electronic states, 2 runs (210 to 212 atoms): 917 to 1,086 s each on 32 vCPUs (AMD EPYC, Intel Xeon).", "a search for a fragment's poses with the learned potential PET-MAD (152 atoms): 382 s on 16 vCPUs (Intel Xeon).", "a search for a step's saddles with the learned potential PET-MAD, 2 runs (152 to 212 atoms): 1,173 to 1,754 s each on 16 vCPUs (AMD EPYC).", "a search for a fragment's poses among spectators with the learned potential PET-MAD (212 atoms): 1,262 s on 16 vCPUs (Intel Xeon).", "rev-vdW-DF2 search for a saddle and its ends in our DFT code, with the learned potential PET-MAD choosing the steps (212 atoms): 4,063 s on 16 vCPUs (Intel Xeon).", "r²SCAN+rVV10 single point on a slab in our DFT code, with a search for lower electronic states, 2 runs (210 to 212 atoms): 527 to 612 s each on 32 vCPUs (AMD EPYC, Intel Xeon).", "optB88-vdW single point on a slab in our DFT code, with a search for lower electronic states, 2 runs (210 to 212 atoms): 147 to 194 s each on 32 vCPUs (AMD EPYC, Intel Xeon).", "RPBE single point on a slab in our DFT code, with a search for lower electronic states, 2 runs (210 to 212 atoms): 112 to 217 s each on 32 vCPUs (AMD EPYC, Intel Xeon).", "rev-vdW-DF2 single point on a slab in our DFT code, with a search for lower electronic states (210 atoms): 254 s on 16 vCPUs (Intel Xeon).", "rev-vdW-DF2 force constants of an adsorbate by finite differences in our DFT code (212 atoms): 705 s on 16 vCPUs (AMD EPYC)."]}